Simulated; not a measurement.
{"formula": "AgZn2AlSe4", "space_group": "I-42m", "property": "point defect", "of": {"defect": "Ag vacancy"}, "method": {"name": "DD-RSH-CAM supercell at one k-point, with the atoms held where r²SCAN left them after a search in PBEsol, and corrected for its size", "program": "VASP 6.6.1, with our DFT code for the band gap and the permittivities, and pydefect 0.10.1 for the correction"}, "notes": ["Charges from +1 to −1 were calculated, in a supercell of 48 atoms whose images lie 10.8 Å apart. There, at one mean-value k-point, away from Γ, VASP relaxed eight defect structures with PBEsol, and then, with r²SCAN, the best at each charge that the defect held. A relaxation stops, often at its first step in the second functional, once it is predicted to gain under 4 meV more in the first or 8 meV in the second, and that gain is counted. One that runs out of steps may have up to 50 meV left. The size correction (after Kumagai and Oba) uses a static permittivity of 9.0 to 9.3 by axis.", "Only the nearest neighbours are listed, so longer bonds may be left out.", "The remaining notes are on the crystal's structure and ground state.", "r²SCAN puts Cu's and Ag's filled d levels too high, so such a compound's gap is typically 0.6 to 1.1 eV too narrow, and can close."], "caution": "Some of these results are doubtful; see the notes after them.", "structure": {"cell": {"a": 5.813, "c": 11.202}, "sites": [["Ag", "2a", 0, 0, 0], ["Zn", "4d", 0, 0.5, 0.25], ["Al", "2b", 0, 0, 0.5], ["Se", "8i", 0.2328, 0.2328, 0.3714]], "relaxed_in": "r²SCAN", "starting_structure": "a calculated one, made by putting other elements into a structure from the Materials Project or the Crystallography Open Database and relaxing it with the learned potential PET-OMat"}, "values": {"host_band_gap_eV": 2.84, "stable_charges": [1, -1], "further_charges_may_be_stable": true, "transition_levels": [{"charges": "+1/-1", "above_valence_band_eV": 0.49, "below_conduction_band_eV": 2.35}]}, "ground_state": {"method": "r²SCAN", "program": "our DFT code", "energy_above_hull_meV_per_atom": 10, "magnetic_order": "none"}, "notes_on_the_results": {"notes": ["VASP then ran DD-RSH-CAM on three of the defect's structures and on the perfect cell, with the atoms held. Those are the states that were stable in r²SCAN or might become so, and the hybrid hasn't tested any other charge. The valence-band top is the perfect cell's highest level, moved by r²SCAN's step from its k-point to the true top, and the gap of 2.8 eV is DD-RSH-CAM's by our DFT code. DD-RSH-CAM's share of exact exchange falls from 100% at short range to 16% at long range, which is the inverse of the crystal's electronic permittivity, and is half way between at 0.4 Å.", "As the Fermi level rises through the gap, the defect's charge goes from +1 to −1. (+1/−1) lies 0.49 eV above the valence-band top and 2.35 eV below the conduction-band bottom. It takes more than one electron at once (negative U), and there the charge 0 lies 0.13 eV higher.", "Counting from the valence-band top, the study from r²SCAN's energies, in HSE06's gap of 2.2 eV, has (0/−1) at 0.28 eV. That puts (0/−1) 1.93 eV below HSE06's conduction-band bottom. That study's energy at a charge of 0 isn't plain r²SCAN's, whose self-interaction tends to spread a carrier. The trapped hole's energy is taken from its orbital, as calculated in the same structure without that carrier.", "At a charge of −1, its 4 nearest Se (at first 2.63 Å away) move about 0.2 Å inwards. At a charge of +1, one Se atom nearby moves 1.0 Å, and then has 1 Se at 2.42 Å, 1 Al at 2.48 Å and 1 Zn at 2.56 Å, while one other Se atom moves 0.9 Å towards the site.", "No starting structure put a second hole into the first one's distortion, so a state with two may lie lower than any here, which would deepen its level or add one."], "on_the_method": {"known_error": "This sort of defect wasn't checked systematically, but donors' levels deeper than 0.1 eV were 0.4 eV from measured ones on average, and anion vacancies' 0.2 eV."}}, "run_times": {"this_property": ["Our DFT code, r²SCAN DFPT permittivity and Born charges with their ground state (8 atoms, 75 k-points, 7×7×7 k-mesh for the density and further k-points of its own for the field's response): 2.0 min on 4 vCPUs (AMD EPYC).", "Our DFT code, RPA@r²SCAN dielectric matrix at one q-point with its ground state (8 atoms, 4 k-points, 789 empty bands, 150 eV screening cutoff): 9 s on 16 vCPUs (AMD EPYC).", "Our DFT code, DD-RSH-CAM single point (8 atoms, 75 k-points): 40 s on 16 vCPUs (AMD EPYC).", "Our DFT code, DD-RSH-CAM's screened stand-in single point with band energies (8 atoms, 75 k-points, bands at 3 k-points): 47 s on 16 vCPUs (AMD EPYC).", "Our DFT code, r²SCAN single point (8 atoms, 75 k-points): 8 s on 4 vCPUs (Intel Xeon Platinum 8488C).", "Our DFT code, HSE06 single point with band energies (8 atoms, 75 k-points, bands at 3 k-points): 44 s on 16 vCPUs (Intel Xeon).", "Our DFT code, r²SCAN single point with band energies (8 atoms, 5×5×5 k-mesh, bands at 4 k-points): 10 s on 4 vCPUs (Intel Xeon).", "Our DFT code, r²SCAN DFPT Γ-point phonons, permittivity and Born charges with their ground state (8 atoms, 75 k-points, 7×7×7 k-mesh for the density and further k-points of its own for the field's response): 45 s on 16 vCPUs (AMD EPYC).", "pydefect, finite-size charge corrections, 15 runs: 1 to 3 s each on 4 vCPUs (AMD EPYC), summing to 31 s.", "Its runs, timed or not, include those on the perfect crystal, and the semilocal search for the defect's structures."]}}